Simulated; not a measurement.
{"formula": "K11Cd2Sb5", "space_group": "P-1", "property": "band gap", "method": {"name": "HSE06, without phonons or spin–orbit coupling, but for the values that name the coupling", "program": "dft", "known_error": "In our tests on 150 semiconductors to which it gave 1 to 4 eV, HSE06 missed the measured gap by 0.3 eV on average, and was up to about 1 eV too narrow in ionic ones."}, "notes": ["HSE06's band edges were sought on its k-mesh, at points where the ground state's bands lie at or near their edges, and where its own levels pointed to a narrower gap. So a place that symmetry doesn't fix is usually taken from those bands, and is only rough.", "The change that spin–orbit coupling makes to the gap is from HSE06 made self-consistent with it.", "In our tests on 16 gaps under 4 eV, HSE06 with the coupling was 0.2 eV narrower than measured on average, and it can be 1 eV narrower in an ionic crystal.", "Coordinates of k are in the reciprocal axes of the conventional cell."], "values": {"band_gap_eV": 1.21, "gap_type": "indirect, but nearly direct", "valence_top_at": "near k = (0.28, 0.04, 0.22)", "conduction_bottom_at": "Γ", "least_direct_gap_eV": 1.23, "least_direct_gap_at": "Γ", "band_gap_with_spin_orbit_eV": 1.11, "gap_type_with_spin_orbit": "direct, or nearly so", "least_direct_gap_with_spin_orbit_eV": 1.11}, "structure": {"cell": {"a": 9.869, "b": 11.942, "c": 12.773, "alpha": 103.54, "beta": 97.24, "gamma": 107.61}, "sites": [["K", "2i", 0.054, 0.2069, 0.2668], ["K", "2i", 0.126, 0.4067, 0.0169], ["K", "2i", 0.1428, 0.9245, 0.0362], ["K", "2i", 0.2058, 0.0594, 0.5711], ["K", "2i", 0.2057, 0.5785, 0.5703], ["K", "2i", 0.3056, 0.3945, 0.776], ["K", "2i", 0.3428, 0.9082, 0.7839], ["K", "2i", 0.3663, 0.8262, 0.4404], ["K", "2i", 0.365, 0.334, 0.469], ["K", "2i", 0.3958, 0.7508, 0.1415], ["K", "2i", 0.4157, 0.2712, 0.1351], ["Cd", "2i", 0.0543, 0.5429, 0.2824], ["Cd", "2i", 0.0539, 0.8752, 0.2859], ["Sb", "2i", 0.0004, 0.2641, 0.5518], ["Sb", "2i", 0.1899, 0.1318, 0.8655], ["Sb", "2i", 0.1915, 0.6472, 0.8661], ["Sb", "2i", 0.3389, 0.5275, 0.2997], ["Sb", "2i", 0.3403, 0.0442, 0.308]], "relaxed_in": "r²SCAN+rVV10", "starting_structure": "a calculated one from the Materials Project"}, "ground_state": {"method": "r²SCAN+rVV10", "program": "dft", "energy_above_hull_meV_per_atom": 0, "band_gap_eV": 0.99, "band_gap_with_spin_orbit_eV": 0.91, "magnetic_order": "none"}, "notes_on_the_results": {"notes": ["At their nearest, the two edges' k-points lie 0.25 Å⁻¹ apart."]}, "run_times": {"this_property": ["HSE06 single point with band energies, 2 runs (36 atoms, 8 k-points): 49 s (bands at 1 k-point) and 76 s (bands at 5 k-points) on 32 vCPUs (AMD EPYC).", "HSE06+SOC single point with band energies (36 atoms, 8 k-points, bands at 1 k-point): 5.2 min on 32 vCPUs (AMD EPYC).", "Together these used 3.9 vCPU-hours."]}}